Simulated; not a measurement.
{"material": "amorphous Zr₅₆Hf₂₃La₁₃Si₈ oxide", "nominal_atomic_percent": {"Hf": 7.84, "La": 4.43, "O": 65.93, "Si": 2.73, "Zr": 19.08}, "how_its_cells_were_made": "The learned potential PET-MAD-S 1.6 cooled 6 melts of about 101 atoms (starting temperature 4000 to 4300 K) at 88 to 94 K/ps, with its pressure corrected to DFT's, to 45% of their starting temperature, and then to 300 K in a few ps. VASP, in r²SCAN+rVV10 without spin, then relaxed each glass's atoms and volume at 0 K. Springs kept the hot anions from pairing. So fast a quench leaves more disorder than a real glass has, and the composition may really crystallise or unmix.", "cell": "Number 2 of 6. One cell's values scatter about the glass's.", "atoms_in_the_cell": {"Hf": 8, "La": 4, "O": 66, "Si": 3, "Zr": 19}, "structure": {"method": "A learned potential's quench, last relaxed in r²SCAN+rVV10 by our DFT code.", "cubic_cell_side_angstrom": 10.939, "positions_angstrom": {"Hf": [[4.16, 5.06, 2.23], [9.14, 0.34, 8.34], [6.83, 2.74, 9.05], [8.87, 1.61, 0.55], [10.7, 9.71, 1.61], [0.59, 2.45, 8.85], [7.15, 4.81, 0.95], [8.97, 8.59, 6.54]], "La": [[7.29, 5.91, 4.51], [1.38, 9.69, 7.35], [2.16, 1.37, 1.95], [3.85, 6.74, 6.3]], "O": [[7.91, 4.42, 8.26], [7.77, 9.83, 7.67], [10.92, 3.81, 7.56], [5.46, 6.04, 1.09], [0.17, 0.77, 7.89], [2.46, 10.66, 9.34], [10.43, 6.3, 8.92], [5.75, 3.75, 2.08], [1.12, 3.22, 3.6], [9.19, 0.1, 6.17], [10.82, 5.8, 3.48], [7.98, 1.9, 7.55], [5.48, 7.51, 9.46], [2.59, 8.2, 4.77], [5.63, 0.24, 7.65], [3.09, 4.05, 0.69], [10.08, 9.19, 8.43], [9.7, 6.69, 5.9], [2.64, 6.44, 2.3], [9.93, 2.61, 1.8], [1.17, 2.38, 0.05], [5.17, 9.31, 4.01], [5.78, 4.54, 9.85], [7.77, 3.27, 10.85], [2.5, 2.8, 5.81], [8.93, 4.15, 5.43], [3.66, 3.56, 3.59], [3.3, 0.3, 6.76], [6.02, 5.91, 6.63], [9.57, 1.91, 4.3], [2.14, 5.34, 5.02], [1.37, 0.44, 5.21], [4.87, 10.17, 10.04], [3.97, 1.0, 4.51], [3.45, 5.53, 8.3], [5.09, 2.91, 7.98], [0.45, 4.74, 1.16], [6.69, 0.54, 4.65], [4.94, 1.97, 10.25], [4.78, 6.39, 3.81], [0.6, 8.22, 2.98], [10.74, 9.03, 5.51], [4.23, 8.47, 1.16], [6.54, 3.19, 4.7], [7.54, 8.91, 10.15], [8.32, 4.81, 2.58], [10.21, 7.88, 0.65], [8.13, 7.19, 7.97], [7.62, 8.37, 5.1], [7.76, 6.38, 10.68], [4.46, 1.01, 1.89], [2.69, 8.19, 8.66], [9.67, 10.72, 0.28], [7.18, 7.56, 2.49], [7.14, 1.41, 1.88], [9.73, 1.97, 9.64], [0.44, 0.28, 2.75], [1.55, 4.47, 9.66], [2.64, 2.36, 8.64], [1.75, 7.2, 10.78], [9.2, 9.93, 3.15], [7.37, 0.85, 9.94], [5.08, 8.8, 6.81], [6.51, 9.77, 1.46], [1.3, 7.04, 6.88], [1.69, 9.92, 0.9]], "Si": [[1.5, 3.96, 0.26], [2.31, 3.82, 4.53], [2.72, 1.23, 5.54]], "Zr": [[8.03, 2.13, 5.55], [0.7, 6.7, 1.65], [3.78, 8.05, 3.17], [9.54, 5.14, 7.3], [5.61, 2.09, 3.31], [7.24, 9.37, 3.33], [6.52, 5.98, 8.54], [2.93, 9.01, 10.54], [9.21, 7.78, 9.8], [10.41, 0.03, 4.53], [5.87, 0.52, 0.53], [0.65, 7.11, 4.87], [3.87, 3.88, 9.32], [6.27, 7.91, 0.57], [1.59, 6.45, 8.84], [10.04, 3.82, 3.33], [5.16, 10.52, 5.73], [6.12, 9.31, 8.57], [4.01, 0.86, 8.74]]}}, "density": {"method": "The volume that VASP's r²SCAN+rVV10 gave after the learned potential's quench.", "known_error": "It was 4% from the measured density (root mean square) in 45 oxide glasses and dense films.", "g_per_cm3": 6.16}, "thermal_conductivity": {"method": "Calculated by the harmonic theory of Allen and Feldman, in r²SCAN+rVV10 without spin, by our plane-wave PAW DFT code. That relaxed the cell's atoms again at its volume, to 0.003 eV/Å, and found its force constants by perturbation theory, at 500 eV and Γ. They were interpolated to 4×4×4 wavevectors, with the long-ranged forces of the Born charges. A mode's diffusivity sums its couplings to the others by the heat flux, and we gave that sum's delta function a Gaussian's standard deviation of 1.1 meV, which is four spacings of the lower half of the modes. The modes have Bose–Einstein statistics, and the structure is frozen at every temperature. Anharmonicity, the long free paths of sound waves, any electrons' heat and a film's interfaces are left out.", "known_error": "It usually reads low, and it failed its check on films. For about 55 bulk oxide glasses at room temperature, it gave a median 0.8 of the measured value, and 0.65 to 1.1 for eight in ten. About a quarter of those were measured as diffusivities, which we multiplied by our own heat capacities. For 19 oxide and nitride films the median was 0.8 too, but that range was 0.5 to 1.6, and it predicted the changes between one laboratory's films no better than assuming none. In–Zn and In–Ga–Zn oxides read 0.45 to 0.75, and no oxide of Hf or Zr could be checked. Other temperatures are nearly unchecked, and the cold values can be much lower still, as Si₃N₄'s was at 100 K.", "at_300_k_w_per_m_k": 0.878, "along_x_y_and_z_at_300_k_w_per_m_k": [0.844, 0.863, 0.926], "by_temperature_w_per_m_k": {"100 K": 0.436, "150 K": 0.61, "200 K": 0.733, "250 K": 0.818, "300 K": 0.878, "400 K": 0.951, "500 K": 0.99, "600 K": 1.01}}, "dielectric_response": {"method": "Perturbation theory in r²SCAN+rVV10 by our DFT code, on a shifted 2×2×2 mesh, with the ions' part from the harmonic modes at Γ. One soft mode can dominate that part in a cell.", "known_error": "These weren't themselves checked against measurements. In 356 oxide cells both constants were a median 2% above those of a method in VASP, whose static constant erred by about 25% against measured oxides. That one was 1.6 to 1.8 times too high for five of nine films with much La or Zr, and only 0.4 to 0.6 of the four highest measured constants, those of Nb₂O₅, SrTa₂O₆, LaLuO₃ and a bismuth borate.", "electronic_dielectric_constant": 4.29, "static_dielectric_constant": 22.2, "mean_born_charges_e": {"Hf": 5.07, "La": 4.33, "O": -2.5, "Si": 3.4, "Zr": 5.11}}, "run_times": ["r²SCAN+rVV10 relaxation, perturbation theory with a field and Allen–Feldman sums in our DFT code (100 atoms): 613 s on 16 vCPUs (AMD EPYC)."]}